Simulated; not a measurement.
{"formula": "K2BiF5", "space_group": "Pnma", "property": "spin–orbit splittings at the band edges", "method": {"name": "r²SCAN with spin–orbit coupling", "program": "dft", "known_error": "In our tests on 11 semiconductors with no atom heavier than tellurium, r²SCAN's split-off energies were typically 5% under the measured ones (in Carrier and Wei, arXiv:cond-mat/0403409), while its gaps are usually too narrow, and its spin splittings have had only one test against measurement (Sakano et al., arXiv:1205.3005)."}, "notes": ["The bands, and so the gap, were made self-consistent with spin–orbit coupling, with no atom moved.", "The crystal has an inversion, which with time reversal keeps every level twofold, so no band's spins are split.", "The remaining notes are on the crystal's structure and ground state.", "Without spin–orbit coupling, the gap in r²SCAN of a compound of Pb, Bi or Po can be far wider than the real one, as it is in PbTe and Bi₂Te₃.", "With spin–orbit coupling a gap in r²SCAN is usually too narrow, so it needn't be nearer the real one than the gap without."], "caution": "The crystal's structure or ground state is in some doubt; see the notes after the results.", "values": {"r²SCAN_gap_without_the_coupling_eV": 5.29, "r²SCAN_gap_with_the_coupling_eV": 4.61, "valence_top_at": "Γ", "conduction_bottom_at": "Γ", "valence_spin_splitting_meV": 0, "valence_spin_splitting_coefficient_α_eV_Å": 0, "conduction_spin_splitting_meV": 0, "conduction_spin_splitting_coefficient_α_eV_Å": 0}, "structure": {"cell": {"a": 11.195, "b": 7.514, "c": 6.617}, "sites": [["K", "8d", 0.1689, 0.0022, 0.0078], ["Bi", "4c", 0.044, 0.25, 0.5682], ["F", "4c", 0.1713, 0.25, 0.3143], ["F", "4c", 0.2189, 0.25, 0.7256], ["F", "4c", 0.4933, 0.25, 0.5967], ["F", "8d", 0.0951, 0.5414, 0.6176]], "relaxed_in": "r²SCAN", "starting_structure": "a calculated one from the Materials Project"}, "ground_state": {"method": "r²SCAN", "program": "dft", "energy_above_hull_meV_per_atom": 0, "magnetic_order": "none"}, "notes_on_the_results": {"notes": ["Without the coupling, neither edge is a threefold level that lies clear of the other bands, so no split-off energy is given.", "The remaining notes are on the crystal's structure and ground state.", "Learned potentials relaxed some other structures of this formula and put them higher, and DFT didn't calculate them, so one may still be lower.", "The ground state's band edges weren't searched for again with spin–orbit coupling, so its gap with that may be too wide."]}, "run_times": {"this_property": ["r²SCAN+SOC single point with band energies (32 atoms, 18 k-points, with a search for the band edges over many further k-points): 34 s on 16 vCPUs (AMD EPYC)."]}}